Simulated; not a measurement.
{"formula": "C2H6Cd3I6N2O2", "space_group": "Pnnm", "property": "effective masses", "method": {"name": "r²SCAN+rVV10 without spin–orbit coupling or phonons, as the bare bands' conductivity masses, averaged over each edge's carriers at 300 K", "program": "The DFT code and BoltzTraP2 26.3.1", "known_error": "In our tests against HSE06 with spin–orbit coupling, r²SCAN's mean masses were 8% off for the electrons of 12 semiconductors and 13% off for the holes of nine, which were mostly too light."}, "notes": ["A carrier's mass is the harmonic mean over directions.", "The distance to the next band is the least at one k-point, among the states within 0.1 eV of the edge.", "Spin–orbit coupling on its heavy atoms can change the masses markedly.", "Values are capped at 50 mₑ. A heavier mass is only rough, and the interpolation's noise can make it far too light.", "Coordinates of k are in the reciprocal axes of the conventional cell.", "The remaining notes are on the crystal's structure and ground state.", "The gap in r²SCAN+rVV10 is typically 20 to 30% too narrow, by our tests.", "With spin–orbit coupling a gap in r²SCAN+rVV10 is usually too narrow, so it needn't be nearer the real one than the gap without."], "caution": "Some of these results are doubtful; see the notes after them.", "values": {"electron_mass_mₑ": 1.8, "electron_masses_by_direction_mₑ": {"along c": 0.83, "along a": 2.2, "along b": "over 50"}, "electron_density_of_states_mass_mₑ": 3.3, "effective_density_of_conduction_states_at_300_K_per_cm3": 1.5e+20, "conduction_bottom_at": "zone-boundary point k = (0, 0.5, 0.5)", "distance_to_the_next_conduction_band_eV": 0.0, "hole_mass_mₑ": 0.82, "hole_masses_by_direction_mₑ": {"along c": 0.31, "along b": 2.3, "along a": "over 50"}, "hole_density_of_states_mass_mₑ": 2.1, "effective_density_of_valence_states_at_300_K_per_cm3": 7.9e+19, "valence_top_at": "Γ", "distance_to_the_next_valence_band_eV": 0.0}, "structure": {"cell": {"a": 13.899, "b": 15.538, "c": 4.215}, "sites": [["Cd", "2a", 0, 0, 0], ["Cd", "4g", 0.2627, 0.3903, 0], ["C", "4g", 0.0355, 0.3703, 0], ["O", "4g", 0.1006, 0.4259, 0], ["N", "4g", 0.0568, 0.6105, 0], ["H", "4g", 0.053, 0.3014, 0], ["H", "4g", 0.0783, 0.5476, 0], ["H", "4g", 0.1071, 0.6578, 0], ["I", "4g", 0.2146, 0.0281, 0], ["I", "4g", 0.2668, 0.7631, 0], ["I", "4g", 0.4768, 0.3652, 0]], "relaxed_in": "r²SCAN+rVV10", "starting_structure": "a calculated one from the Materials Project"}, "ground_state": {"method": "r²SCAN+rVV10", "program": "dft", "energy_above_hull_meV_per_atom": 62, "magnetic_order": "none"}, "notes_on_the_results": {"notes": ["Electrons, whose edge lies at the zone-boundary point k = (0, 0.5, 0.5): 0.83 mₑ along c, 2.21 along a and 280 along b, with a harmonic mean of 1.81. Their density-of-states mass, with all bands and valleys, is 3.34 mₑ. Two bands meet at the edge, to within 5 meV.", "Holes, whose edge lies at Γ: 0.31 mₑ along c, 2.27 along b and 51 along a, with a harmonic mean of 0.82. Their density-of-states mass, with all bands and valleys, is 2.14 mₑ. At the edge's own wavevector, the next band lies 0.02 eV lower. Among the states within 0.1 eV of the edge, that vertical distance falls to zero.", "With spin–orbit coupling the valence top is at a point near k = (0.25, 0.04, 0), so the holes' masses may differ from these.", "The remaining notes are on the crystal's structure and ground state.", "The crystal's relaxation began in space group Pnn2 with 42 atoms in the primitive cell, and ended within 0.03 Å of the higher symmetry of space group Pnnm.", "The ground state's band edges weren't searched for again with spin–orbit coupling, so its gap with that may be too wide."]}, "run_times": {"this_property": ["r²SCAN+rVV10 single point with band energies, 7 runs (42 atoms, 12 k-points): from 21 s (bands at 1 k-point) to 14 min (bands at 320 k-points) on 16 vCPUs (Intel Xeon), summing to 49 min.", "BoltzTraP2, band interpolation and Boltzmann transport (42 atoms, 14 bands, 600 irreducible k-points): 7 s on 4 vCPUs (Intel Xeon).", "Together these used 13 vCPU-hours."]}}